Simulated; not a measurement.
{"material": "YMgPd", "space_group": "P-62m (189)", "method": "Plane-wave PAW DFT in our DFT code, on a perfect, fully ordered crystal, which may really be disordered, or stable only at another pressure or temperature. The main method, r²SCAN, relaxed it at 0 K within its space group, and searched its primitive cell for a lower electronic or magnetic state. Its Fermi surface is in r²SCAN, PBEsol, LAK (the meta-GGA of Lebeda, Aschebrock and Kümmel), HSE06 and r²SCAN with spin–orbit coupling, all from that structure and any moments, with no further search. Spin–orbit coupling is left out unless it's named. The interpolated bands were cut into sheets at a row of energies, for a thermal mean at 295 K, and Chambers's formula was summed over the electrons' semiclassical orbits on them, without magnetic breakdown. Except in any section on phonons, the scattering isn't calculated. Every state is assumed to have either the same mean free path λ or the same relaxation time, whose size then cancels from the weak-field Hall coefficient. In r²SCAN, PBEsol, LAK, HSE06 and r²SCAN with spin–orbit coupling the sheets are the program's coarser ones, since the run with the usual ones failed. The Hall tensors for assumed scattering in r²SCAN, PBEsol, LAK, HSE06 and r²SCAN with spin–orbit coupling, at 295 K, and any bands' parts of them, come instead from further runs, in which our own code summed the weak-field limit of Chambers's formula over the sheets' triangles, with no orbits. Those sheets were cut at the usual accuracy. In LAK and HSE06 that sum took a denser row of energies, since its terms change sharply with energy.", "definitions": "The Hall tensor R is that of E = (R B) × J, and is negative for electrons. Its mean is a third of its trace. The Hall density is 1/|eR|, from that mean, and counts the carriers only for a single round pocket. ρλ is the resistivity times an equal path, and its mean is that of the mean conductivity. The Hall mobility is the size of the mean R over the mean resistivity, so in an anisotropic metal it mixes directions. It's left out where the anisotropy is extreme, or puts it above the mobility for every choice of axes. The ballistic conductance is per area of the named plane. x lies along a, y in the plane of a and b, and z at right angles to both.", "tests": "Our tests, as shares of a Hall tensor's largest component (or of 0.5e-10 m³/C, if that is more), for assumed scattering: in the main method, finer meshes and sheets moved about 4,000 metals' tensors at 0 K by a median 0.3%, about one in 100 by over 10%, and the worst by 56%. Our own sum over the triangles stands in for the orbits where the usual sheets failed, where ρλ differs over tenfold between directions, or where the tensors at 0 and 295 K lie very far apart. In PBEsol, VASP with BoltzTraP2 repeated 131 cells of up to 8 atoms within a median 2.5% for equal paths and 5% for equal times, though a tenth were over about 20% off, and the worst 73%. The finer settings moved the mean transverse magnetoresistance at 100 T nm by a median 0.3% of itself and up to 20%, where it's over 0.001%. HSE06's k-mesh is twice as coarse as the others', and neither it nor the phonons' meshes were tested.", "lab_check": "Our Hall coefficients missed their lab check, which was fixed beforehand for equal paths. In 15 nonmagnetic compounds at room temperature, two of them silicides and none an aluminide, the main method's differed from the measured ones by a median 59%, with one sign wrong, and 5 of 14 elements' signs were wrong too. For equal times the compounds' differed by 57%, with no sign wrong. With the phonons' own scattering they differed by 39%, with no sign wrong, in the 14 that gave a value. Most of the measurements are of films or were read off figures, and three doubtful ones were left out. Other studies of three of our worst misses, which we looked for only afterwards, differ from those used by up to tenfold and lie nearer to ours, so these figures may overstate our errors up to twofold.", "series": ["Crystals in P-62m with 1+2 Pd, 3 Y and 3 X in the primitive cell: Hall coefficients", "Crystals in P-62m with 3 Mg, 3 Y and 1+2 X in the primitive cell: Hall coefficients"], "doubts": ["Some of these results are doubtful; see the notes after them."], "with_the_phonons'_scattering": "Its phonons weren't calculated, so its stability is unchecked too.", "Hall_coefficient_at_295_K_for_assumed_scattering_1e-10_m3_C": {"r²SCAN": {"equal_mean_free_paths": {"field along a": -0.829, "field along c": 1.89, "mean": 0.077}, "equal_relaxation_times": {"field along a": -0.913, "field along c": -8.71, "mean": -3.51}}, "PBEsol": {"equal_mean_free_paths": {"field along a": -1.76, "field along c": 4.77, "mean": 0.415}, "equal_relaxation_times": {"field along a": -1.32, "field along c": -4.98, "mean": -2.54}}, "LAK": {"equal_mean_free_paths": {"field along a": -0.745, "field along c": -1.98, "mean": -1.16}, "equal_relaxation_times": {"field along a": -1.1, "field along c": -11.1, "mean": -4.43}}, "HSE06": {"equal_mean_free_paths": {"field along a": -0.536, "field along c": -0.323, "mean": -0.465}, "equal_relaxation_times": {"field along a": -0.825, "field along c": -9.45, "mean": -3.7}}, "r²SCAN with spin–orbit coupling": {"equal_mean_free_paths": {"field along a": -0.932, "field along c": 1.18, "mean": -0.229}, "equal_relaxation_times": {"field along a": -1.01, "field along c": -9.53, "mean": -3.85}}}, "its_mean_for_equal_paths": {"sign": "The methods disagree on its sign.", "range_across_methods_1e-10_m3_C": 1.57, "as_percent_of_their_mean_size": 340.0, "equal_times_give_the_opposite_sign_in": ["r²SCAN", "PBEsol"]}, "from_that_mean": {"LAK": {"sign": "as of electrons", "Hall_density_1e22_per_cm3": 5.4, "Hall_density_per_atom": 1.17, "Hall_mobility_for_each_nm_of_path_cm2_V_s": 0.682}, "HSE06": {"sign": "as of electrons", "Hall_density_1e22_per_cm3": 13.4, "Hall_density_per_atom": 2.91, "Hall_mobility_for_each_nm_of_path_cm2_V_s": 0.274}, "r²SCAN with spin–orbit coupling": {"sign": "as of electrons", "Hall_density_1e22_per_cm3": 27.2, "Hall_density_per_atom": 5.89, "Hall_mobility_for_each_nm_of_path_cm2_V_s": 0.135}}, "by_band_in_r²SCAN_for_equal_paths": {"about": "The bands near the Fermi level, upwards in energy, but for those with next to no part. Two that a screw axis sticks together on a face of the zone count as one.", "bands": [{"percent_of_the_conductivity": 26.0, "part_of_the_mean_Hall_coefficient_1e-10_m3_C": -0.276}, {"percent_of_the_conductivity": 33.1, "part_of_the_mean_Hall_coefficient_1e-10_m3_C": 1.84}, {"percent_of_the_conductivity": 26.7, "part_of_the_mean_Hall_coefficient_1e-10_m3_C": -0.42}, {"percent_of_the_conductivity": 13.0, "part_of_the_mean_Hall_coefficient_1e-10_m3_C": -0.827}, {"percent_of_the_conductivity": 1.3, "part_of_the_mean_Hall_coefficient_1e-10_m3_C": -0.243}]}, "magnetoresistance": {"about": "The rise of the resistivity in a field, in % and to no finer than 0.001, for equal paths. It depends only on the field times the path. A mean is over fields and currents along x, y and z. These values have no lab check.", "transverse_mean": {"r²SCAN": {"100 T nm": 3.6, "1000 T nm": 65.0}, "PBEsol": {"100 T nm": 3.7, "1000 T nm": 69.0}, "LAK": {"100 T nm": 3.5, "1000 T nm": 62.0}, "HSE06": {"100 T nm": 3.6, "1000 T nm": 65.0}, "r²SCAN with spin–orbit coupling": {"100 T nm": 3.6, "1000 T nm": 64.0}}, "longitudinal_mean": {"r²SCAN": {"100 T nm": 2.1, "1000 T nm": 31.0}, "PBEsol": {"100 T nm": 2.2, "1000 T nm": 31.0}, "LAK": {"100 T nm": 2.1, "1000 T nm": 30.0}, "HSE06": {"100 T nm": 2.2, "1000 T nm": 32.0}, "r²SCAN with spin–orbit coupling": {"100 T nm": 2.1, "1000 T nm": 30.0}}, "in_r²SCAN_at_100_T_nm": {"field along x": {"current along x": 2.9, "current along y": 6.3, "current along z": 1.7}, "field along y": {"current along x": 6.3, "current along y": 2.9, "current along z": 1.7}, "field along z": {"current along x": 2.9, "current along y": 2.9, "current along z": 0.57}}}, "Fermi_surface": {"r²SCAN": {"rho_lambda_1e-16_ohm_m2": {"along a": 24.4, "along c": 10.2, "mean": 16.6}, "mean_speed_1e5_m_s": 3.82, "ballistic_conductance_1e15_S_m2": {"(0001)": 0.589, "(10-10)": 0.341, "(11-20)": 0.341, "(10-11)": 0.557}}, "PBEsol": {"rho_lambda_1e-16_ohm_m2": {"along a": 22.7, "along c": 10.2, "mean": 16.2}, "mean_speed_1e5_m_s": 3.54, "ballistic_conductance_1e15_S_m2": {"(0001)": 0.588, "(10-10)": 0.359, "(11-20)": 0.359, "(10-11)": 0.563}}, "LAK": {"rho_lambda_1e-16_ohm_m2": {"along a": 25.7, "along c": 10.1, "mean": 17.0}, "mean_speed_1e5_m_s": 3.91, "ballistic_conductance_1e15_S_m2": {"(0001)": 0.587, "(10-10)": 0.329, "(11-20)": 0.327, "(10-11)": 0.552}}, "HSE06": {"rho_lambda_1e-16_ohm_m2": {"along a": 25.5, "along c": 10.1, "mean": 17.0}, "mean_speed_1e5_m_s": 4.48, "ballistic_conductance_1e15_S_m2": {"(0001)": 0.587, "(10-10)": 0.33, "(11-20)": 0.33, "(10-11)": 0.552}}, "r²SCAN with spin–orbit coupling": {"rho_lambda_1e-16_ohm_m2": {"along a": 25.5, "along c": 10.1, "mean": 16.9}, "mean_speed_1e5_m_s": 3.78, "ballistic_conductance_1e15_S_m2": {"(0001)": 0.585, "(10-10)": 0.328, "(11-20)": 0.328, "(10-11)": 0.552}}}, "at_0_K": {"Hall_coefficient_1e-10_m3_C": {"r²SCAN": {"equal_mean_free_paths": {"field along a": 0.654, "field along c": 9.84, "mean": 3.72}, "equal_relaxation_times": {"field along a": -0.648, "field along c": -7.47, "mean": -2.92}}}, "largest_change_of_a_component_with_finer_meshes_and_sheets_in_r²SCAN": {"equal_mean_free_paths": {"1e-10_m3_C": 0.059, "percent_of_the_largest_component": 0.6}, "equal_relaxation_times": {"1e-10_m3_C": 0.075, "percent_of_the_largest_component": 1.0}}}, "copper_calculated_likewise": {"Hall_coefficient_at_295_K_1e-10_m3_C": {"with_the_phonons'_scattering": {"r²SCAN": -0.399, "PBEsol": -0.389, "RPBE": -0.477}, "equal_mean_free_paths": {"r²SCAN": -0.357, "PBEsol": -0.358, "LAK": -0.35, "HSE06": -0.375}, "equal_relaxation_times": {"r²SCAN": -0.452, "PBEsol": -0.453, "LAK": -0.444, "HSE06": -0.472}}, "transverse_magnetoresistance_at_100_T_nm_percent": {"r²SCAN": 0.027, "PBEsol": 0.027, "LAK": 0.027, "HSE06": 0.028}}, "structure_in_r²SCAN": {"conventional_cell": {"lengths_A": [7.4564, 7.4564, 4.047], "angles_deg": [90.0, 90.0, 120.0]}, "primitive_vectors_A": [[7.4564, 0.0, 0.0], [-3.7282, 6.4574, 0.0], [0.0, 0.0, 4.047]], "fractional_sites": [["Y", 0.4127, 0.0, 0.0], ["Y", 0.0, 0.4127, 0.0], ["Y", 0.5873, 0.5873, 0.0], ["Mg", 0.7567, 0.0, 0.5], ["Mg", 0.0, 0.7567, 0.5], ["Mg", 0.2433, 0.2433, 0.5], ["Pd", 0.0, 0.0, 0.0], ["Pd", 0.3333, 0.6667, 0.5], ["Pd", 0.6667, 0.3333, 0.5]]}, "notes_on_the_results": {"doubts": ["In HSE06 the program warned of a possible lower state, with a gap or unpaired spins, though true metals can get that warning too. None was searched for.", "The mean Hall coefficient's sign depends on the scattering: r²SCAN's for equal paths is the opposite of that for equal times, and so may be wrong.", "In r²SCAN its bands' parts of the mean Hall coefficient for equal paths nearly cancel, so unequal scattering could change even its sign.", "In r²SCAN its ρλ differs 2.4-fold between directions, so a polycrystal's Hall coefficient can lie far from this mean.", "In r²SCAN the Hall tensor's terms change sharply with energy, which our row of energies may not resolve, so at 295 K it may be 10% off or more."]}, "run_times": ["r²SCAN relaxation of the crystal, with a search for lower electronic states, in our DFT code (9 atoms): 230 s on 32 vCPUs (Intel Xeon).", "r²SCAN Fermi sheets at 295 K, with their orbits in a magnetic field, in our DFT code, in which at least one calculation stopped for want of memory: 57 s on 16 vCPUs (Intel Xeon).", "r²SCAN Fermi sheets at 295 K, with their orbits in a magnetic field, in our DFT code (9 atoms): 85 s on 16 vCPUs (AMD EPYC).", "r²SCAN Fermi sheets at 0 K, with their orbits in a magnetic field, in our DFT code, 2 runs (9 atoms): 74 to 97 s each on 16 vCPUs (Intel Xeon).", "PBEsol Fermi sheets at 295 K, with their orbits in a magnetic field, in our DFT code, in which at least one calculation stopped for want of memory: 70 s on 16 vCPUs (Intel Xeon).", "PBEsol Fermi sheets at 295 K, with their orbits in a magnetic field, in our DFT code (9 atoms): 77 s on 16 vCPUs (AMD EPYC 9755).", "LAK Fermi sheets at 295 K, with their orbits in a magnetic field, in our DFT code, in which at least one calculation stopped for want of memory: 72 s on 16 vCPUs (Intel Xeon).", "LAK Fermi sheets at 295 K, with their orbits in a magnetic field, in our DFT code (9 atoms): 67 s on 16 vCPUs (AMD EPYC).", "HSE06 Fermi sheets at 295 K, with their orbits in a magnetic field, in our DFT code, in which at least one calculation stopped for want of memory: 172 s on 16 vCPUs (AMD EPYC 9755).", "HSE06 Fermi sheets at 295 K, with their orbits in a magnetic field, in our DFT code (9 atoms): 73 s on 16 vCPUs (Intel Xeon).", "r²SCAN with spin–orbit coupling Fermi sheets at 295 K, with their orbits in a magnetic field, in our DFT code, in which at least one calculation stopped for want of memory: 67 s on 16 vCPUs (AMD EPYC 9R45).", "r²SCAN with spin–orbit coupling Fermi sheets at 295 K, with their orbits in a magnetic field, in our DFT code (9 atoms): 258 s on 16 vCPUs (Intel Xeon).", "r²SCAN Fermi sheets at 295 K, for the sum over their triangles, in our DFT code (9 atoms): 528 s on 16 vCPUs (Intel Xeon).", "PBEsol Fermi sheets at 295 K, for the sum over their triangles, in our DFT code (9 atoms): 268 s on 16 vCPUs (AMD EPYC).", "LAK Fermi sheets at 295 K, for the sum over their triangles, in our DFT code, 2 runs (9 atoms): 560 to 1,488 s each on 16 vCPUs (Intel Xeon).", "HSE06 Fermi sheets at 295 K, for the sum over their triangles, in our DFT code, 2 runs (9 atoms): 551 to 3,110 s each on 16 vCPUs (Intel Xeon).", "r²SCAN with spin–orbit coupling Fermi sheets at 295 K, for the sum over their triangles, in our DFT code, in which at least one calculation stopped for want of memory: 58 s on 16 vCPUs (AMD EPYC).", "r²SCAN with spin–orbit coupling Fermi sheets at 295 K, for the sum over their triangles, in our DFT code (9 atoms): 1,332 s on 32 vCPUs (AMD EPYC)."]}